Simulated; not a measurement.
{"formula": "AgCd2AlS4", "space_group": "I-42m", "property": "lattice thermal conductivity", "of": {"temperature_K": 600}, "method": {"name": "the phonons' Boltzmann equation with three-phonon, four-phonon and isotope scattering, and wave-like tunnelling between branches, on forces from r²SCAN", "program": "The DFT code, phono3py 4.13 and FourPhonon 1.3, with our own scripts for the force constants", "known_error": "In our tests near 300 K, some in PBEsol, crystals that were too anharmonic for this method or had imaginary modes came out at 0.3 to 4 times the measured value."}, "notes": ["The crystal is taken as perfectly ordered, and any mixing of its elements on one kind of site, as in a solid solution, would usually lower the conductivity, and greatly if their masses differ widely.", "Wavevectors q are in the reciprocal axes of the conventional cell.", "The remaining notes are on the crystal's structure and ground state.", "r²SCAN puts Cu's and Ag's filled d levels too high, so such a compound's gap is typically 0.6 to 1.1 eV too narrow, and can close."], "caution": "Some of these results are doubtful; see the notes after them.", "structure": {"cell": {"a": 5.818, "c": 10.997}, "sites": [["Ag", "2a", 0, 0, 0], ["Cd", "4d", 0, 0.5, 0.25], ["Al", "2b", 0, 0, 0.5], ["S", "8i", 0.2271, 0.2271, 0.3843]], "relaxed_in": "r²SCAN", "starting_structure": "a calculated one, made by putting other elements into a structure from the Materials Project or the Crystallography Open Database and relaxing it with the learned potential PET-OMat"}, "values": {"conductivity_W_per_m_K": null}, "ground_state": {"method": "r²SCAN", "program": "dft", "energy_above_hull_meV_per_atom": 0, "magnetic_order": "none"}, "notes_on_the_results": {"notes": ["The conductivity isn't settled, since in displacements as large as thermal motion's at 600 K the cubic forces are 30.9% of the harmonic ones, and we trust force constants of the lattice at rest only up to 30%. Its phonons' widths are on average 6.5% of their frequencies. The fitted force constants give no imaginary phonon.", "The solution itself came to 0.96 W/(m K), as a mean over directions. That and the figures below may be far off, and count as no values. In our tests, crystals that were too anharmonic mostly came out at 0.4 to 0.9 times their measured conductivities, but CuI at 4 times. The force constants were fitted to the forces in 140 randomly displaced supercells, with Born charges found by perturbation theory with r²SCAN.", "By direction, the solution came to 0.98 W/(m K) in the plane of a and b, and 0.93 along c.", "The heat capacity is 1.73 MJ/(m³ K). In displacements as large as classical thermal motion's, the cubic forces are 31% of the harmonic ones. The strongest bonds set that figure, which says little of a loosely held atom. Over all the modes, most of which carry little heat, the phonons' widths are on average 6.5% of their frequencies, and would be 3.6% without four-phonon scattering. Four-phonon collisions make 43% of the scattering of those that carry the heat.", "Half of the heat is carried by phonons below 23 cm⁻¹, and nine tenths below 75, in a spectrum that reaches 458 and whose widest gap runs from 355 to 417. Half is carried by free paths of over 32 nm, in modes that hold 0.33% of the heat capacity. Half is carried by phonons that are faster than 2.0 km/s, and half by those that live longer than 15 ps. These medians follow whichever modes still carry the heat, so more scattering can raise them.", "By frequency, in steps of 20 cm⁻¹ from zero, the shares of the heat are 31, 46, 8, 7, 3 and 2%, with 4% above 120. By branch, counted from the lowest at each wavevector, the first 6 carry 37, 30, 12, 2, 3 and 4%, and the other 18 together 11%.", "These are the 8 modes with the largest shares of the heat on this mesh of 1,210 wavevectors, each with its number of equivalent wavevectors, its frequency, speed and lifetime, and their joint share: branch 2 at q = (1/11, 0, 0), ×4, 12 cm⁻¹, 2.3 km/s, 84 ps, 6.6%; branch 1 at q = (1/11, 0, 0), ×4, 11 cm⁻¹, 2.1 km/s, 92 ps, 6.4%; branch 1 at q = (1/11, 0, 1/5), ×8, 12 cm⁻¹, 1.5 km/s, 70 ps, 5.0%; branch 3 at q = (1/11, 0, 0), ×4, 22 cm⁻¹, 4.2 km/s, 16 ps, 4.4%; branch 2 at q = (1/11, 0, 1/5), ×8, 21 cm⁻¹, 2.4 km/s, 22 ps, 3.8%; branch 1 at q = (2/11, 1/11, 1/5), ×16, 23 cm⁻¹, 2.1 km/s, 16 ps, 2.9%; branch 1 at q = (1/11, 1/11, 1/5), ×8, 16 cm⁻¹, 1.6 km/s, 43 ps, 2.9%; branch 2 at q = (2/11, 1/11, 1/5), ×16, 26 cm⁻¹, 2.2 km/s, 13 ps, 2.8%. The modes nearest Γ also stand for the longer waves that the mesh misses, so their shares, and those of the lowest frequencies, depend on the mesh. The four-phonon rates are sampled at random, so the lifetime and share of a mode that is scattered mostly that way can be far off.", "It would be 83% higher without four-phonon scattering, the same with one isotope of each element, and the same by relaxation times, which treat every collision as resisting the flow. Tunnelling between modes gives 16% of it, or 0.16 W/(m K), which is left out of the shares of the heat above. Our own correction for the longest sound waves, which phono3py's mesh samples poorly, gives 15% of the conductivity. In grains of 100 nm, whose walls scatter every phonon, it is 0.70 W/(m K), or 73% as much. Of the heat in those grains, tunnelling aside, half is carried below 30 cm⁻¹ and nine tenths below 85, and the lowest three branches carry 70%. With the bulk crystal's tunnelling, the conductivity within such a grain is 0.72 W/(m K) along a, 0.72 along b and 0.67 along c. Tunnelling isn't calculated again for the mean values without four-phonon scattering, with one isotope of each element and in grains, but is held at 0.16 W/(m K).", "By the fitted force constants, the lowest optical mode at Γ is 43 cm⁻¹, moving the atoms mostly perpendicular to c, with 53% of its kinetic energy on Ag, 34% on Cd and 13% on S; and the lowest mode of the waves that double the cell, at q = (1/2, 1/2, 0), is 36 cm⁻¹, with 47% of its kinetic energy on Ag, 37% on Cd and 16% on S. Under 40 cm⁻¹ the fit can be off by tens of cm⁻¹, and can hide a weak instability.", "At 600 K its phonons are strongly damped. Heat then also shifts their frequencies, which is left out, and can change the value by a third or more.", "A separate calculation of its harmonic spectrum, by frozen waves, found no imaginary mode at its own wavevectors."]}, "run_times": {"this_property": ["Drawing of randomly displaced supercells: 1 s on 4 vCPUs (Intel Xeon).", "r²SCAN single point, 80 runs: from 8 s (32 atoms, 12 k-points) to 17 s (40 atoms, 9 k-points) on 16 vCPUs (AMD EPYC), summing to 15 min.", "r²SCAN single point, 64 runs: from 8 s (24 atoms, 9 k-points) to 26 s (24 atoms, 18 k-points) on 4 vCPUs (AMD EPYC), summing to 17 min.", "r²SCAN DFPT permittivity and Born charges with their ground state (8 atoms, 75 k-points, further k-points of its own for the field's response): 33 s on 4 vCPUs (AMD EPYC).", "phono3py and FourPhonon, phonon Boltzmann transport with three-phonon scattering and randomly sampled four-phonon processes, after a fit of force constants to given forces (8 atoms, 1,210 three-phonon q-points): 2.9 min on 16 vCPUs (AMD EPYC).", "Together these used 5.8 vCPU-hours."]}}